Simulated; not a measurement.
{"formula": "Sr2Ca2MnFe3O12", "space_group": "Pm", "property": "magnetic ground state among collinear orders", "method": {"name": "r²SCAN+U (U = 1.7 eV on Mn and 2.5 eV on Fe)", "program": "dft", "known_error": "On oxides and halides with a U in our tests, it told rightly whether a magnet has a net moment or is an antiferromagnet in 158 of 184, missed measured ordered moments by 0.3 μB on average, and gave an order to 10 of 11 that really have none. Its competing phases and elements may have used any of our builds. Put on one zero, their energies agreed within 0.13 meV per atom in nine of ten, but about one magnetic run in fifty ended in another state."}, "notes": ["The moments are spins alone, and a site's is that within a sphere whose radius is about 0.4 of its atom's shortest bond.", "A label such as Fe1 counts that element's sites, in the structure's order.", "The polarisation is averaged over about 0.1 eV."], "caution": "Some of these results are doubtful; see the notes after them.", "structure": {"cell": {"a": 7.635, "b": 7.573, "c": 7.625, "beta": 89.95}, "sites": [["Sr", "1a", -0.0105, 0, 0.0018], ["Sr", "1a", 0.4898, 0, 0.0018], ["Sr", "1b", 0, 0.5, 0], ["Sr", "1b", 0.5075, 0.5, 0.5002], ["Ca", "1a", -0.0024, 0, 0.5012], ["Ca", "1a", 0.4961, 0, 0.5014], ["Ca", "1b", 0.0183, 0.5, 0.4989], ["Ca", "1b", 0.4915, 0.5, 0.0006], ["Mn", "2c", 0.2495, 0.2496, 0.2527], ["Fe", "2c", 0.2493, 0.2497, 0.749], ["Fe", "2c", 0.7486, 0.2504, 0.2533], ["Fe", "2c", 0.7485, 0.2504, 0.7488], ["O", "1a", 0.2812, 0, 0.276], ["O", "1a", 0.2714, 0, 0.7275], ["O", "1a", 0.7251, 0, 0.2312], ["O", "1a", 0.7306, 0, 0.773], ["O", "1b", 0.22, 0.5, 0.24], ["O", "1b", 0.231, 0.5, 0.7632], ["O", "1b", 0.7808, 0.5, 0.284], ["O", "1b", 0.7762, 0.5, 0.7165], ["O", "2c", 0.0007, 0.2224, 0.2743], ["O", "2c", 0.2656, 0.2681, 0.5], ["O", "2c", 0.2324, 0.2337, 0.0021], ["O", "2c", 0.4976, 0.2807, 0.2302], ["O", "2c", 0.5013, 0.2741, 0.7709], ["O", "2c", 0.7622, 0.2737, 0.999], ["O", "2c", 0.724, 0.2178, 0.5027], ["O", "2c", 0.9971, 0.2295, 0.7275]], "relaxed_in": "r²SCAN+U (U = 1.7 eV on Mn and 2.5 eV on Fe)", "starting_structure": "a calculated one from the Materials Project"}, "values": {"magnetic_order": "ferromagnetic", "kind_of_order_is_decided_in_this_method": true, "net_moment_μB_per_formula_unit": 15.0, "magnetisation_T": 0.79, "site_moments_μB": {"Mn": 2.78, "Fe1": 3.5, "Fe2": 3.51, "Fe3": 3.38, "O2": 0.06, "O3": 0.05, "O4": 0.04, "O6": 0.06, "O7": 0.06, "O8": 0.04, "O10": 0.03, "O11": 0.03, "O13": 0.05, "O14": 0.05, "O15": 0.04, "O16": 0.05}, "spin_polarisation_at_fermi_level_percent": 100, "whole_band_gap_of_the_insulating_spin_eV": 1.23, "list_of_orders": [{"order": "parallel spins", "energy_meV_per_magnetic_atom": 0}, {"order": "spins opposed in none of the Fe2–Fe3 pairs at 3.78 Å, none of the Fe1–Mn pairs at 3.78 Å, half of the Mn–Mn pairs at 3.79 Å, none of the Fe2–Mn pairs at 3.82 Å and none of the Fe1–Mn pairs at 3.84 Å", "energy_meV_per_magnetic_atom": 21}, {"order": "spins opposed in none of the Fe2–Fe3 pairs at 3.78 Å, none of the Fe1–Mn pairs at 3.78 Å, none of the Mn–Mn pairs at 3.79 Å, half of the Fe2–Mn pairs at 3.82 Å and none of the Fe1–Mn pairs at 3.84 Å", "energy_meV_per_magnetic_atom": 35}, {"order": "Fe opposed to Mn (spins opposed in none of the Fe2–Fe3 pairs at 3.78 Å, all of the Fe1–Mn pairs at 3.78 Å, none of the Mn–Mn pairs at 3.79 Å, all of the Fe2–Mn pairs at 3.82 Å and all of the Fe1–Mn pairs at 3.84 Å)", "energy_meV_per_magnetic_atom": 37}, {"order": "spins opposed in all of the Fe2–Fe3 pairs at 3.78 Å, all of the Fe1–Mn pairs at 3.78 Å, all of the Mn–Mn pairs at 3.79 Å, all of the Fe2–Mn pairs at 3.82 Å and all of the Fe1–Mn pairs at 3.84 Å", "energy_meV_per_magnetic_atom": 259}]}, "ground_state": {"method": "r²SCAN+U", "program": "dft", "energy_above_hull_meV_per_atom": 26}, "notes_on_the_results": {"notes": ["By their coarse meshes of k-points, the list's energies can be several meV off.", "The pairs that O bridges at over 140° are Fe–O–Fe at 3.78 to 3.85 Å (160 to 169°); Fe–O–Mn at 3.78 to 3.84 Å (163 to 169°); and Mn–O–Mn at 3.79 Å (162 to 165°).", "This is the lowest state found from 44 collinear starts. The list's distances and energies, per Mn or Fe atom, are from rougher runs with fewer k-points, on the structure relaxed from parallel spins. With the two compared states relaxed and with the full k-points, the best other state of short period (spins opposed in none of the Fe2–Fe3 pairs at 3.78 Å, none of Fe1–Mn at 3.78 Å, none of Mn–Mn at 3.79 Å, half of Fe2–Mn at 3.82 Å and none of Fe1–Mn at 3.84 Å) lies 24 meV per Mn or Fe atom higher. An order that turns over less often, as with two layers up and two down, or unevenly, as with one spin in four, lies closer to parallel spins, at +15.9 meV per Mn or Fe atom with the full k-points, but isn't counted as the best other state. The list leaves out further states, from +35 up.", "The best other state, which lay at +35 meV per Mn or Fe atom in the rougher runs, has relaxed into a structure that differs from the ground state's by shifts of up to 0.40 Å. A start with parallel spins that is relaxed from there reaches no clearly lower form.", "The electrons with a U may settle in several states, and this is the lowest that a search found in this cell.", "It is a half-metal, with its gap in the minority spin.", "The crystal comes out as a metal with its U, which suits insulators: a U favours moments, and an order of charges or orbitals that would open a gap can be missed."]}}